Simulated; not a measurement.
{"formula": "K2TlSmI6", "space_group": "R3", "property": "refractive index and optical absorption", "method": {"name": "r²SCAN+rVV10 by independent particles, moved to HSE06's gap, without excitons, local fields, phonons or spin–orbit coupling", "program": "our DFT code", "known_error": "We have no test with 4f electrons held in the core, and in our tests on 54 other crystals with direct gaps over 1.2 eV, it missed the refractive index measured below the gap by 3% on average."}, "notes": ["The 4f electrons of Sm are held in the core, so every transition from or to them is missing, and the real crystal can absorb light below these onsets.", "The onsets share the error of HSE06's gap. In our tests on ten halides of Tl or Pb, HSE06 without spin–orbit coupling missed the measured gap by 0.3 eV on average, either way.", "In our tests on five halides of Tl or Pb, HSE06's gap with the coupling was 0.4 to 1.0 eV narrower than the measured one.", "Coordinates of k are in the reciprocal axes of the conventional cell.", "The remaining notes are on the crystal's structure and ground state.", "Sm is calculated as trivalent, with its 4f electrons held in the core, so their moment and levels are left out. Its PAW file is pslibrary's, regenerated with an added f projector that was set by agreement with VASP.", "Sm's empty 4f level may really lie below the conduction band, and narrow the gap.", "The gap in r²SCAN+rVV10 is usually too narrow, unless a real 4f level lies inside it.", "With spin–orbit coupling a gap in r²SCAN+rVV10 is usually too narrow, so it needn't be nearer the real one than the gap without.", "The ground state's values with spin–orbit coupling are our DFT code's without it, plus the changes that VASP finds in r²SCAN, since our DFT code can't add it with our PAW files that hold 4f electrons in the core."], "caution": "Some of these results are doubtful; see the notes after them.", "structure": {"cell": {"a": 8.593, "c": 21.727}, "sites": [["K", "3a", 0, 0, 0], ["K", "3a", 0, 0, 0.4843], ["Tl", "3a", 0, 0, 0.2004], ["Sm", "3a", 0, 0, 0.691], ["I", "9b", 0.0157, 0.392, 0.4357], ["I", "9b", 0.0543, 0.6799, 0.271]], "relaxed_in": "r²SCAN+rVV10", "starting_structure": "a calculated one from the Alexandria database"}, "values": {"refractive_index_at_long_wavelengths": 1.95, "electronic_permittivity": 3.8, "refractive_index_at_589_nm": 2.04, "refractive_index_at_589_nm_by_polarisation": {"across c": 2.04, "along c": 2.03}, "birefringence_at_long_wavelengths": 0.013, "birefringence_at_589_nm": 0.013, "abbe_number": 15, "onset_of_direct_absorption_at_1_per_μm_eV": 3.86, "onset_above_band_gap_eV": 0.11, "onset_of_direct_absorption_at_10_per_μm_eV": 3.93, "direct_absorption_at_589_nm_per_μm": 0, "efficiency_of_an_ideal_solar_cell_0.5_μm_thick_by_direct_absorption_percent": 0.1}, "ground_state": {"method": "r²SCAN+rVV10", "program": "our DFT code", "energy_above_hull_meV_per_atom": 53, "magnetic_order_without_4f_moments": "none"}, "notes_on_the_results": {"notes": ["Every transition is moved up by 0.48 eV, which makes the least direct gap 3.86 eV, as in HSE06. The band gap in HSE06 is 3.75 eV, and without phonons nothing is absorbed between the two.", "The transition across r²SCAN+rVV10's least direct gap, at the zone-boundary point k = (0.5, 0, 0.5), is allowed: its Kane energy 2|p|²/m is 1.27 eV, as a mean over polarisations (0.67 across c and 2.5 along c).", "Up to 11 eV, the mean ε₂, smoothed by 0.1 eV, has 5 peaks, of which the lowest in energy and the most prominent are 2.3 at 4.1 eV, 5.0 at 4.8 eV, 5.0 at 5.6 eV and 4.9 at 8.0 eV.", "Spin–orbit coupling, which is left out, narrows the least direct gap by an estimated 0.29 eV, and may move the onsets by as much.", "The remaining notes are on the crystal's structure and ground state.", "The ground state's band edges weren't searched for again with spin–orbit coupling, so its gap with that may be too wide."]}, "run_times": {"this_property": ["Our DFT code, HSE06 single point with band energies (10 atoms, 16 k-points, bands at 4 k-points): 4.4 min on 16 vCPUs (Intel Xeon).", "Our DFT code, r²SCAN+rVV10 single point with independent-particle optics (10 atoms, 50 k-points, 153 bands, k·p interpolation between the k-points): 1.9 min on 4 vCPUs (Intel Xeon).", "Our DFT code, r²SCAN+rVV10 single point with independent-particle optics (10 atoms, 50 k-points, 1 k-point for the optics, 34 empty bands): 69 s on 4 vCPUs (Intel Xeon).", "Together these used 82 vCPU-minutes."]}}